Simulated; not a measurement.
{"formula": "HfZrSi2O8", "space_group": "I-4m2", "property": "relaxed structure and formation energy", "method": {"name": "r²SCAN", "program": "dft", "known_error": "On oxides and halides in our tests, it missed measured formation enthalpies by 0.07 eV per atom and volumes by 1% on average. Its competing phases and elements may have used any of our builds. Put on one zero, their energies agreed within 0.13 meV per atom in nine of ten, but about one magnetic run in fifty ended in another state."}, "notes": ["A learned potential took the relaxation's first steps, and DFT finished it. No distortion of lower symmetry was looked for, except any that an order of spins or orbitals brings, so the crystal may be unstable against one.", "The values with spin–orbit coupling rest on a further run, with no atom moved. All the others leave it out.", "The hull is built from a list of measured and predicted phases of these elements, in the same method. Most of those were relaxed by a learned potential and then loosely by DFT, which in a few left the potential's cell as it was.", "In our tests the cohesive energies of 22 transition metals missed by 0.4 eV per atom on average, and a compound carries its elements' errors in proportion.", "A label such as Si1 counts that element's sites, in the structure's order.", "The formation energy is relative to hcp Hf, ω-Zr (lower in r²SCAN than its usual form), diamond Si and O₂ molecules.", "Our list of phases has no other structure of this formula, so none was compared.", "The gap in r²SCAN is typically 20 to 30% too narrow, by our tests."], "values": {"formation_energy_eV_per_atom": -3.436, "energy_above_hull_meV_per_atom": 0, "cohesive_energy_eV_per_atom": 7.11, "band_gap_eV": 5.33, "gap_is_direct": false, "least_direct_gap_eV": 5.66, "density_g_per_cm3": 5.78, "volume_Å3_per_atom": 10.86, "magnetic_order": "none", "formation_energy_with_spin_orbit_eV_per_atom": -3.435, "band_gap_with_spin_orbit_eV": 5.33, "least_direct_gap_with_spin_orbit_eV": 5.66, "dimensions_of_bonding": 3, "is_polar": false, "nearest_neighbours_Å": {"Si–O": 1.62, "Hf–O": 2.12, "Zr–O": 2.13}, "neighbours": {"Hf": "8 O (4 at 2.12 and 4 at 2.26 Å)", "Zr": "8 O (4 at 2.13 and 4 at 2.28 Å)", "Si1": "4 O at 1.62 Å [SiO₄ tetrahedron, angles 97 to 116°]", "Si2": "4 O at 1.62 Å [SiO₄ tetrahedron, angles 98 to 116°]", "O1": "1 Si at 1.62 Å, 1 Zr at 2.13 Å and 1 Hf at 2.26 Å", "O2": "1 Si at 1.62 Å, 1 Hf at 2.12 Å and 1 Zr at 2.28 Å"}, "shortest_distances_of_other_pairs_Å": {"Hf–Si": 2.99, "Zr–Si": 2.99, "Hf–Zr": 3.62, "Si–Si": 3.62}, "lowest_mixture_of_other_formulas": [{"formula": "HfSiO4", "space_group": "I4_1/amd", "share_of_atoms": 0.5, "formation_energy_eV_per_atom": -3.451, "structure_is_from": "the Materials Project"}, {"formula": "ZrSiO4", "space_group": "I4_1/amd", "share_of_atoms": 0.5, "formation_energy_eV_per_atom": -3.422, "structure_is_from": "the Materials Project"}], "energy_above_that_mixture_meV_per_atom": 0}, "structure": {"cell": {"a": 6.603, "c": 5.98}, "sites": [["Hf", "2a", 0, 0, 0], ["Zr", "2c", 0, 0.5, 0.25], ["Si", "2b", 0, 0, 0.5], ["Si", "2d", 0, 0.5, 0.75], ["O", "8i", 0.1836, 0, 0.6804], ["O", "8i", 0.315, 0, 0.0712]], "relaxed_in": "r²SCAN", "before_relaxation": {"source": "a calculated one from the Alexandria database", "space_group": "I-4m2", "cell": {"a": 6.665, "c": 6.023}, "sites": [["Hf", "2a", 0, 0, 0], ["Zr", "2c", 0, 0.5, 0.25], ["Si", "2b", 0, 0, 0.5], ["Si", "2d", 0, 0.5, 0.75], ["O", "8i", 0.1826, 0, 0.6822], ["O", "8i", 0.3146, 0, 0.0707]]}}, "notes_on_the_results": {"notes": ["Through its 8 O, Hf shares edges with 4 Zr and 2 Si, and corners with 4 Si. Through its 8 O, Zr shares edges with 4 Hf and 2 Si, and corners with 4 Si. Through its 4 O, Si1 shares edges with 2 Hf, and corners with 4 Zr. Through its 4 O, Si2 shares edges with 2 Zr, and corners with 4 Hf.", "No moments survive from a start with parallel spins.", "The band gap is indirect, from Γ to the zone-boundary point k = (0.5, 0.5, 0). The least direct gap lies at Γ. Here k is in the reciprocal axes of the conventional cell."]}, "run_times": {"relaxation_and_ground_state": ["The learned potential PET-MAD, first guess at the structure, which DFT may not use (12 atoms): 15 s on 4 vCPUs (AMD EPYC).", "r²SCAN single point, 3 runs (12 atoms): from 7 s (45 k-points) to 16 s (4×4×4 k-mesh, spin-polarised) on 4 vCPUs (AMD EPYC), summing to 36 s.", "r²SCAN relaxation (12 atoms, 4×4×4 k-mesh, 5 steps): 12 s on 4 vCPUs (AMD EPYC).", "r²SCAN single point with band energies, 3 runs (12 atoms, 4×4×4 k-mesh): from 7 s (bands at 23 k-points) to 16 s (bands at 60 k-points) on 4 vCPUs (AMD EPYC), summing to 30 s.", "r²SCAN+SOC single point with band energies (12 atoms, 45 k-points, bands at 10 k-points): 18 s on 4 vCPUs (AMD EPYC).", "Together these used 7.4 vCPU-minutes."]}}